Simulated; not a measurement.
{"formula": "SrPtGe3", "space_group": "I4mm", "property": "orbital make-up of the electronic states", "method": {"name": "r²SCAN, with Löwdin's projections of the states", "program": "our DFT code", "known_error": "In our tests on 61 crystals, our DFT code and VASP agreed within 0.05 eV on a centre and 1 point on a share nine times in ten, but another choice of orbitals often changes a share by 10 to 60% of itself, and typically moves a centre by 0.1 eV, or by 0.3 for an early metal's d and 0.7 for a metal's p."}, "notes": ["Our DFT code projects the states on free atoms' orbitals, made orthogonal by Löwdin's method, and our own script averages over energy, so counts and shares are approximate.", "A shell's centre is the mean energy of the middle 80% of its filled states, over all its element's atoms, and its marks are the means around their 10% and 90% points. Its count includes its share of the bonds, so a formally empty shell has one too.", "Energies are from the Fermi level, and states are counted down to −12 eV, or −17 for Ge 4s and Ge 4p. A shell may have gaps between its marks, so its centre is a mean and needn't be a level. Weight in a distant band can pull a mark far out, and the centre too.", "Densities of states are of both spins, and are converged to about 5%, except beside narrow peaks and in dips. Those at the Fermi level are averaged over about 0.1 eV, so beside a steep edge they take in its tail.", "The rest of the states lies in shells that aren't named, such as most elements' outer s, or in no orbital, as between the atoms. Most metals' empty p shells aren't projected on, so their neighbours' counts and shares take in part of that weight.", "The empty d shell of Sr is projected on for the shares, and not for the counts.", "The d shell of Sr is wide enough to take in part of the neighbours' states, so its weight at the Fermi level can be too high.", "These states are calculated without spin–orbit coupling, which would split Pt 5d."], "structure": {"cell": {"a": 4.504, "c": 10.152}, "sites": [["Sr", "2a", 0, 0, 0], ["Pt", "2a", 0, 0, 0.3533], ["Ge", "2a", 0, 0, 0.5974], ["Ge", "4b", 0, 0.5, 0.2439]], "relaxed_in": "r²SCAN", "starting_structure": "a calculated one from the Materials Project"}, "values": {"filled_shells": {"Pt 5d": {"electrons_per_atom": 9.0, "centre_eV": -4.09, "lower_mark_eV": -5.9, "upper_mark_eV": -2.2}, "Ge 4s": {"electrons_per_atom": 1.5, "centre_eV": -8.52, "lower_mark_eV": -11.6, "upper_mark_eV": -2.4}, "Ge 4p": {"electrons_per_atom": 2.9, "centre_eV": -3.54, "lower_mark_eV": -8.2, "upper_mark_eV": -0.8}}, "states_at_the_fermi_level_per_eV_per_atom": 0.3, "mean_states_per_eV_per_atom_in_ranges_from_the_fermi_level": {"−1.5 to 0 eV": 0.38, "−0.3 to 0 eV": 0.3, "0 to 0.3 eV": 0.33, "0 to 1.5 eV": 0.23}, "shares_at_the_fermi_level_percent": {"Ge 4p": 60, "Pt 5d": 15, "Sr 4d": 11, "Ge 4s": 8, "the rest": 6}, "states_at_the_fermi_level_per_eV_per_atom_of_its_element": {"Sr 4d": 0.17, "Pt 5d": 0.22, "Ge 4s": 0.041, "Ge 4p": 0.3}}, "ground_state": {"method": "r²SCAN", "program": "our DFT code", "energy_above_hull_meV_per_atom": 0, "magnetic_order": "none"}, "notes_on_the_results": {"notes": ["Within 1.5 eV of the Fermi level the density of states, per eV and atom and averaged over about 0.1 eV, is highest (0.50) at −1.35 eV. Within 1.5 eV of the Fermi level it is lowest (0.14) at +0.95 eV."]}, "run_times": {"this_property": ["Our DFT code, r²SCAN single point with density of states, 2 runs (5 atoms, 9×9×9 k-mesh, 16×16×16 k-mesh for the density of states): 38 to 46 s each on 4 vCPUs (AMD EPYC).", "Of these, the runs added for the analysis of the shells used 2.5 vCPU-minutes.", "Of these, the runs added for the analysis of the Fermi level used 3.1 vCPU-minutes."]}}